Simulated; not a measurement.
{"case": "Co in place of Ti at the interface of C54-TiSi₂(311) on Si(111)", "method": "The results below are calculated by density functional theory, and not measured. Each follows the name of its functional. The learned potential PET-MAD relaxed 255 starting structures. From its lowest and undistorted sites, r²SCAN in our DFT code (PAW, 500 eV, Gaussian smearing of 0.1 eV) relaxed 24 to 0.02 eV/Å on a shifted 3×2 k-mesh, and gave the listed sites' values on 6×4. The slab has a dipole correction. Its two ends are held, at the distance that PET-MAD's relaxation or else the clean cell gave, unless r²SCAN's stress across it was over 0.3 GPa and so reset that. HSE06, also in our DFT code, ran on the whole cell at r²SCAN's structures. Its value is its difference from r²SCAN on 3×2, added to r²SCAN's. Taking that on 2×2 instead moves the energies and shifts that are given by up to 0.01 eV. For 2 of HSE06's sites our DFT code warned that a state with a gap or unpaired electrons might lie lower, which wasn't pursued. Band edges are the bulk crystal's in the same functional, placed in the cell by the potential at its atoms. A site has spin only where a moment is given. Nothing has spin–orbit coupling.", "check_against_measurements": "This method failed its check against measurements: r²SCAN missed 14 segregation and partition energies at silicides and germanides by 0.46 eV (root mean square), against 0.28 eV for guessing zero, though nearly all of those rest on one study each and about half weren't at equilibrium. Its shifts at the lowest site missed 22 measured changes in the effective barrier, mostly at unknown densities of dopant, by 0.26 eV, against 0.29 eV for guessing no change, and had the right sign for only 11 of the 15 that were 0.1 eV or more. No measurement tested the segregation energy from the semiconductor's interior, which site is lowest, the barriers themselves, or any value in HSE06 or at the lower density.", "numerical_checks": "In 24 cases at contacts, r²SCAN single points in VASP came within 0.08 eV of our DFT code's for one segregation energy each and any shift, and a finer k-mesh moved those by up to 0.04 eV. A longer search found no lower site for that energy but for a form of Se in Si that only a dense sheet can take. A slab thinner by a fifth moved four dopants' energies at one contact by up to 0.07 eV from the semiconductor's interior and 0.13 eV from the metal's.", "limits": "This is one ordered interface at 0 K, with one dopant atom in each cell. It has no steps, dislocations, vacancies, clusters or second phases, which can dominate a real sample, and nothing tests whether so much of the dopant would dissolve.", "interface": "Calculated figures here are r²SCAN's, unless another method is named. C54-TiSi₂ (space group Fddd, with a = 8.23, b = 4.78 and c = 8.52 Å before straining) is laid with its (311) face on Si(111), and its [−1 2 1] direction along the semiconductor's [1 0 −1]. The semiconductor has r²SCAN's own lattice, and the contact is strained to fit it, by +1.2% along that direction and +4.1% across it, with a shear strain of 0.7%. That leaves it under a mean tension of 6.1 GPa, which a relaxed film lacks. That stress lowers a dopant's energy inside the contact by about 0.19 eV for each 5 Å³ that it adds, and does the opposite for one that shrinks the crystal. This orientation was picked because it fits a small cell, and needn't be the one in which a real film grows. The Si ends in a plane of 6 Si. The next plane has 8 Si and 4 Ti, and the one over it 8 Si and 4 Ti. The bonds from the semiconductor to the contact, up to 1.2 times the sum of the covalent radii, are 10 Si–Ti of 2.58 to 3.19 Å and 5 Si–Si of 2.35 to 2.54 Å. The slab has 29 Å of the semiconductor under 14 Å of the contact. The contact's far face is held on the strained crystal's sites, and is bare. Hydrogen closes every bond of the semiconductor's far face. The learned potential PET-MAD searched over where each crystal ends and how the two lie, with single atoms of Ti and Si added or removed, and r²SCAN relaxed 10 of its lowest structures. The lowest of those was taken. Short anneals with that potential then found no lower arrangement of the same atoms. The search may have missed a lower structure, and kept only abrupt ones, so any mixing or further reaction of the two crystals is left out. The structure wasn't compared with a measured one.", "definitions": "The segregation energy is that of the cell with Co on the lowest site found at the interface, less that with it on the lowest found in one side's interior, both in place of Ti. It is negative where the dopant prefers the interface, which reaches from about 3.1 Å under the boundary to 4.5 Å over it. The boundary is the height at which Si, below, meets C54-TiSi₂. The energies in sites count from that lowest site at the interface. Every cell is neutral and has one dopant, so in an interior too the dopants form a sheet. Its carriers can pass to the other side, 1 to 2 nm away, so that reference isn't a bulk crystal's at a set Fermi level. The shift is the doped cell's barrier for electrons less the clean cell's, from the electrostatic potential at the deep atoms of each side, so that it includes any band bending in the first 1 to 2 nm. The barrier for holes changes by as much the other way. A barrier lies between the Fermi level and a band edge of bulk Si, and is negative where the Fermi level is in that band. Co was also tried in place of Si or as an interstitial, with DFT only where the potential put that near the lowest. Sites that replace different atoms are compared at the chemical potentials that the crystals Si and TiSi₂ set.", "warnings": ["In r²SCAN the fit leaves C54-TiSi₂ under a mean tension of 6.1 GPa, which can move a misfitting dopant's energy there by tenths of an eV from a relaxed film's.", "There is no value at a lower density, so how far the results are from a lone dopant's is untested.", "Some of these results are doubtful; see the notes after them."], "dopant_density_in_1e14_per_cm2": 1.3, "segregation_energy_eV": {"from the interior of C54-TiSi₂": {"r2SCAN": -1.66, "HSE06": null}}, "electron_barrier_shift_eV": {"r2SCAN": 0.05, "HSE06": 0.06}, "lowest_site_at_the_interface": {"relaxed_in": "r2SCAN", "place": "the first atomic layer of C54-TiSi₂", "sort": "in place of Ti", "height_over_the_boundary_A": 1.3, "neighbours": "8 Si at 2.34 to 2.65 Å and 2 Ti at 2.90 to 3.20 Å", "replaces_atom": 128, "moved_off_that_site_A": 0.4}, "barriers_eV": {"r2SCAN": {"clean": {"for electrons": 0.29, "for holes": 0.49}, "doped": {"for electrons": 0.34, "for holes": 0.44}}, "HSE06": {"clean": {"for electrons": 0.42, "for holes": 0.73}, "doped": {"for electrons": 0.48, "for holes": 0.67}}}, "over_all_sorts_of_site_in_r2SCAN": {"lowest_sort": {"at the interface": "in place of Si", "inside Si": "as an interstitial", "inside C54-TiSi₂": "as an interstitial"}, "segregation_energy_eV": {"from the interior of Si": -2.73, "from the interior of C54-TiSi₂": -1.13}, "electron_barrier_shift_eV": 0.26}, "sites": [{"relaxed_in": "r2SCAN", "place": "the interior of Si", "sort": "as an interstitial", "height_over_the_boundary_A": -12.9, "neighbours": "10 Si at 2.38 to 2.72 Å", "moment_muB": {"r2SCAN": 1.1}, "counts_as_the_interface": false, "energy_eV": {"r2SCAN": 2.37}, "raises_the_upper_ends_levels_against_the_lowers_by_eV": {"r2SCAN": 0.19}}, {"relaxed_in": "r2SCAN", "place": "the interior of Si", "sort": "as an interstitial", "height_over_the_boundary_A": -12.5, "neighbours": "6 Si at 2.32 to 2.33 Å", "moment_muB": {"r2SCAN": 1.0}, "counts_as_the_interface": false, "energy_eV": {"r2SCAN": 2.47}}, {"relaxed_in": "r2SCAN", "place": "the first atomic layer of Si", "sort": "in place of Si", "height_over_the_boundary_A": -0.5, "neighbours": "6 Si at 2.25 to 2.39 Å and 2 Ti at 2.97 to 3.01 Å", "replaces_atom": 110, "counts_as_the_interface": true, "energy_eV": {"r2SCAN": -0.37, "HSE06": -0.39}, "electron_barrier_shift_eV": {"r2SCAN": 0.26, "HSE06": 0.33}}, {"relaxed_in": "r2SCAN", "place": "the first atomic layer of C54-TiSi₂", "sort": "in place of Ti", "height_over_the_boundary_A": 1.3, "neighbours": "8 Si at 2.34 to 2.65 Å and 2 Ti at 2.90 to 3.20 Å", "replaces_atom": 128, "moved_off_that_site_A": 0.4, "counts_as_the_interface": true, "energy_eV": {"r2SCAN": 0.0, "HSE06": 0.0}, "electron_barrier_shift_eV": {"r2SCAN": 0.05, "HSE06": 0.06}}, {"relaxed_in": "r2SCAN", "place": "the first atomic layer of C54-TiSi₂", "sort": "in place of Ti", "height_over_the_boundary_A": 1.3, "neighbours": "8 Si at 2.41 to 2.73 Å and 2 Ti at 2.72 to 3.23 Å", "replaces_atom": 146, "moved_off_that_site_A": 0.6, "counts_as_the_interface": true, "energy_eV": {"r2SCAN": 0.75}, "electron_barrier_shift_eV": {"r2SCAN": 0.12}}, {"relaxed_in": "r2SCAN", "place": "the first atomic layer of C54-TiSi₂", "sort": "in place of Ti", "height_over_the_boundary_A": 1.8, "neighbours": "8 Si at 2.34 to 2.72 Å and 3 Ti at 3.09 to 3.39 Å", "replaces_atom": 145, "moved_off_that_site_A": 0.4, "counts_as_the_interface": true, "energy_eV": {"r2SCAN": 0.67}, "electron_barrier_shift_eV": {"r2SCAN": -0.07}}, {"relaxed_in": "r2SCAN", "place": "the first atomic layer of C54-TiSi₂", "sort": "in place of Ti", "height_over_the_boundary_A": 1.9, "neighbours": "8 Si at 2.34 to 2.83 Å and 2 Ti at 2.98 to 3.18 Å", "replaces_atom": 127, "moved_off_that_site_A": 0.6, "counts_as_the_interface": true, "energy_eV": {"r2SCAN": 0.68}, "electron_barrier_shift_eV": {"r2SCAN": 0.0}}, {"relaxed_in": "r2SCAN", "place": "the interior of C54-TiSi₂", "sort": "in place of Ti", "height_over_the_boundary_A": 9.8, "neighbours": "10 Si at 2.46 to 3.02 Å and 4 Ti at 3.18 to 3.39 Å", "replaces_atom": 194, "moment_muB": {"r2SCAN": 0.6}, "counts_as_the_interface": false, "energy_eV": {"r2SCAN": 1.66, "HSE06": null}}, {"relaxed_in": "r2SCAN", "place": "the interior of C54-TiSi₂", "sort": "in place of Ti", "height_over_the_boundary_A": 10.3, "neighbours": "10 Si at 2.52 to 3.03 Å and 4 Ti at 3.08 to 3.46 Å", "replaces_atom": 193, "moment_muB": {"r2SCAN": 1.8}, "counts_as_the_interface": false, "energy_eV": {"r2SCAN": 1.74}}, {"relaxed_in": "r2SCAN", "place": "the interior of C54-TiSi₂", "sort": "as an interstitial", "height_over_the_boundary_A": 11.9, "neighbours": "4 Si at 2.07 to 2.17 Å and 5 Ti at 2.45 to 3.05 Å", "counts_as_the_interface": false, "energy_eV": {"r2SCAN": 0.77}}], "change_in_an_electrons_potential_energy": {"about": "In r²SCAN, with the dopant on that lowest site: the median over the other atoms in slices of 4 Å, against the deep atoms of Si.", "height_over_the_boundary_A": [-30, -27, -23, -18, -14, -10, -6, -1, 2, 6, 9, 14], "eV": [0.0, 0.0, 0.0, 0.0, 0.0, 0.0, 0.0, -0.07, -0.09, -0.05, -0.05, -0.05]}, "why_null": ["For HSE06's segregation energy from C54-TiSi₂ and an energy in sites: a run gave no sound result."], "structures": {"about": "Cartesian positions in Å, both relaxed in r²SCAN. The doped one has the lowest site at the interface, and began from PET-MAD's relaxed structure. Atoms count from 1.", "cell": [[-7.6993, 0.0, 0.0], [1.9248, -10.0016, 0.0], [0.0, 0.0, 59.6042]], "boundary_z": 38.16, "held_atoms": [1, 2, 8, 9, 15, 16, 22, 23, 29, 30, 36, 37, 43, 44, 45, 46, 47, 48, 181, 182, 183, 184, 185, 186, 205, 206, 207, 208, 209, 210], "clean": ["Si -0.005 -6.665 7.995", "Si -5.780 -5.554 8.754", "Si -5.777 -5.553 11.109", "Si -3.852 -4.442 11.896", "Si -3.850 -4.442 14.253", "Si -1.925 -3.331 15.039", "Si -1.923 -3.331 17.396", "Si -1.930 -3.331 7.995", "Si -0.005 -2.219 8.755", "Si -0.002 -2.219 11.110", "Si -5.777 -1.108 11.897", "Si -5.774 -1.108 14.254", "Si -1.925 -9.999 15.041", "Si -1.922 -9.998 17.399", "Si -3.855 -6.665 7.995", "Si -1.930 -5.553 8.755", "Si -1.927 -5.553 11.110", "Si -0.002 -4.443 11.897", "Si 0.000 -4.442 14.254", "Si -5.774 -3.331 15.040", "Si -5.772 -3.331 17.397", "Si -5.780 -3.331 7.995", "Si -3.855 -2.220 8.755", "Si -3.852 -2.219 11.110", "Si -1.927 -1.108 11.897", "Si -1.925 -1.108 14.254", "Si 1.925 -9.999 15.040", "Si 1.927 -9.998 17.398", "Si 1.920 -9.999 7.996", "Si -3.855 -8.887 8.755", "Si -3.852 -8.887 11.110", "Si -1.927 -7.776 11.897", "Si -1.925 -7.776 14.254", "Si 0.000 -6.665 15.041", "Si 0.003 -6.665 17.399", "Si -1.930 -9.999 7.996", "Si -0.005 -8.887 8.755", "Si -0.002 -8.887 11.110", "Si -5.777 -7.776 11.897", "Si -5.775 -7.776 14.254", "Si -3.849 -6.665 15.040", "Si -3.847 -6.664 17.398", "H -0.006 -6.665 6.500", "H -1.930 -3.330 6.500", "H -3.855 -6.665 6.500", "H -5.780 -3.330 6.500", "H 1.920 -9.999 6.501", "H -1.930 -9.998 6.501", "Si 0.002 -2.221 18.182", "Si 0.005 -2.221 20.539", "Si -5.770 -1.110 21.323", "Si -5.767 -1.110 23.679", "Si -1.918 -10.000 24.461", "Si -3.841 0.002 26.814", "Si 0.009 -8.898 27.601", "Si 0.013 -8.905 29.954", "Si -5.770 -7.782 30.723", "Si 0.003 -8.887 18.186", "Si 0.005 -8.887 20.544", "Si -5.769 -7.776 21.330", "Si -5.766 -7.776 23.689", "Si -3.843 -6.662 24.479", "Si -3.843 -6.660 26.840", "Si -1.912 -5.556 27.627", "Si -1.909 -5.555 29.989", "Si 0.002 -4.428 30.797", "Si -3.847 -2.221 18.183", "Si -3.844 -2.221 20.540", "Si -1.919 -1.110 21.326", "Si -1.917 -1.111 23.683", "Si 0.009 0.000 24.467", "Si -7.688 -0.001 26.822", "Si -3.839 -8.890 27.604", "Si -3.837 -8.890 29.958", "Si -1.905 -7.797 30.741", "Si -3.847 -8.887 18.184", "Si -3.845 -8.887 20.542", "Si -1.921 -7.775 21.329", "Si -1.920 -7.774 23.686", "Si 0.007 -6.666 24.473", "Si 0.008 -6.667 26.831", "Si -5.773 -5.549 27.622", "Si -5.778 -5.544 29.981", "Si -3.842 -4.434 30.739", "Si -5.771 -5.554 18.186", "Si -5.769 -5.553 20.544", "Si -3.844 -4.442 21.332", "Si -3.841 -4.440 23.691", "Si -1.914 -3.332 24.478", "Si -1.910 -3.331 26.839", "Si 0.013 -2.216 27.630", "Si 0.019 -2.213 29.995", "Si -5.746 -1.100 30.770", "Si -1.922 -5.553 18.185", "Si -1.920 -5.552 20.543", "Si 0.005 -4.442 21.329", "Si 0.008 -4.442 23.688", "Si -5.767 -3.329 24.475", "Si -5.765 -3.327 26.835", "Si -3.836 -2.214 27.612", "Si -3.829 -2.212 29.968", "Si -1.910 -1.112 30.788", "Si -5.774 -7.790 33.065", "Si -3.840 -6.678 33.782", "Si -3.822 -6.613 36.098", "Si -1.895 -5.645 37.032", "Si -0.009 -4.413 33.170", "Si -5.750 -3.319 33.932", "Si -5.720 -3.273 36.301", "Si -3.899 -2.225 37.466", "Si -1.898 -7.793 33.095", "Si 0.013 -6.664 33.854", "Si 0.045 -6.677 36.198", "Si -5.753 -5.545 36.970", "Si -3.858 -4.438 33.085", "Si -1.975 -3.354 33.979", "Si -1.959 -3.311 36.371", "Si 0.027 -2.187 37.013", "Si -5.744 -1.105 33.135", "Si -3.814 -0.003 33.952", "Si -3.743 -0.004 36.336", "Si 0.174 -8.879 37.071", "Si -1.901 -1.131 33.165", "Si -5.744 -9.991 33.901", "Si -5.620 -9.974 36.257", "Si -3.748 -8.755 37.034", "Ti -0.585 -0.309 39.518", "Ti -2.727 -4.400 39.128", "Si -2.671 -1.862 39.653", "Si -5.151 -3.692 39.618", "Si -0.505 -2.902 39.192", "Si -5.870 -1.144 39.292", "Ti -2.636 -8.344 41.699", "Ti -6.647 -2.582 41.297", "Si -4.844 -9.995 41.819", "Si -1.324 -1.669 41.788", "Si -4.409 -0.908 41.263", "Si -0.223 -9.242 41.332", "Ti 1.183 -6.410 44.045", "Ti -2.875 -0.623 43.548", "Si -1.046 -8.055 44.082", "Si -3.338 -9.756 44.017", "Si 1.277 -8.969 43.523", "Si -4.125 -7.315 43.566", "Ti 0.369 -5.284 39.558", "Ti -1.804 -9.588 38.938", "Si -1.866 -6.865 39.484", "Si -4.200 -8.688 39.406", "Si 0.282 -7.881 39.244", "Si -4.886 -6.035 39.141", "Ti -3.541 -3.333 41.757", "Ti -5.676 -7.571 41.178", "Si -5.774 -5.000 41.865", "Si -0.390 -6.683 41.729", "Si -3.433 -5.894 41.279", "Si -1.154 -4.240 41.383", "Ti 0.225 -1.395 44.049", "Ti -1.895 -5.629 43.549", "Si -2.006 -3.050 44.100", "Si -4.299 -4.763 44.017", "Si 0.313 -3.971 43.532", "Si -5.082 -2.299 43.587", "Ti -2.744 -4.474 46.310", "Ti -4.871 -8.693 45.804", "Si -4.969 -6.126 46.361", "Si 0.439 -7.808 46.278", "Si -2.665 -7.044 45.759", "Si -0.352 -5.357 45.844", "Ti -6.671 -2.546 48.572", "Ti -1.094 -6.762 48.063", "Si -1.200 -4.192 48.609", "Si -3.480 -5.863 48.547", "Si -6.568 -5.115 48.041", "Si -4.277 -3.416 48.095", "Ti -2.899 -0.589 50.856", "Ti -5.016 -4.821 50.359", "Si -5.063 -2.253 50.893", "Si 0.284 -3.974 50.809", "Si -2.791 -3.169 50.309", "Si -0.483 -1.494 50.405", "Ti -4.902 -8.685 53.062", "Ti -1.255 -2.908 52.556", "Si -1.350 -0.335 53.104", "Si -3.643 -2.025 53.033", "Si -6.732 -1.256 52.513", "Si -2.514 -9.568 52.584", "Ti -1.781 -9.472 46.307", "Ti -5.828 -3.692 45.814", "Si -5.926 -1.121 46.362", "Si -0.515 -2.813 46.288", "Si -3.613 -2.041 45.768", "Si -1.316 -0.356 45.839", "Ti -5.710 -7.545 48.574", "Ti -2.056 -1.761 48.064", "Si -0.240 -9.191 48.608", "Si -4.445 -0.860 48.547", "Si -7.531 -0.113 48.039", "Si -3.319 -8.417 48.092", "Ti -1.937 -5.592 50.855", "Ti -4.053 -9.821 50.362", "Si -4.098 -7.254 50.894", "Si 1.243 -8.979 50.807", "Si -1.828 -8.170 50.308", "Si 0.481 -6.492 50.409", "Ti -5.864 -3.684 53.062", "Ti -0.293 -7.909 52.556", "Si -0.388 -5.336 53.104", "Si -2.681 -7.026 53.033", "Si -5.769 -6.257 52.513", "Si -3.476 -4.567 52.584"], "doped": ["Si -0.005 -6.665 8.031", "Si -5.780 -5.554 8.791", "Si -5.775 -5.527 11.145", "Si -3.849 -4.413 11.931", "Si -3.845 -4.391 14.287", "Si -1.920 -3.277 15.071", "Si -1.916 -3.256 17.428", "Si -1.930 -3.331 8.032", "Si -0.005 -2.219 8.792", "Si 0.000 -2.193 11.146", "Si -5.774 -1.079 11.931", "Si -5.770 -1.058 14.287", "Si -1.920 -9.945 15.072", "Si -1.915 -9.923 17.429", "Si -3.855 -6.665 8.032", "Si -1.930 -5.553 8.791", "Si -1.925 -5.527 11.145", "Si 0.001 -4.413 11.931", "Si 0.005 -4.391 14.287", "Si -5.769 -3.278 15.072", "Si -5.765 -3.256 17.429", "Si -5.780 -3.331 8.032", "Si -3.855 -2.220 8.791", "Si -3.850 -2.193 11.145", "Si -1.924 -1.079 11.931", "Si -1.920 -1.057 14.287", "Si 1.930 -9.945 15.072", "Si 1.934 -9.923 17.428", "Si 1.920 -9.999 8.032", "Si -3.855 -8.887 8.792", "Si -3.850 -8.861 11.146", "Si -1.924 -7.747 11.931", "Si -1.920 -7.725 14.287", "Si 0.005 -6.611 15.073", "Si 0.009 -6.590 17.429", "Si -1.930 -9.999 8.032", "Si -0.005 -8.887 8.791", "Si 0.000 -8.860 11.145", "Si -5.774 -7.747 11.931", "Si -5.770 -7.725 14.287", "Si -3.844 -6.611 15.072", "Si -3.840 -6.590 17.428", "H -0.006 -6.665 6.536", "H -1.930 -3.330 6.537", "H -3.855 -6.665 6.537", "H -5.780 -3.330 6.537", "H 1.920 -9.999 6.537", "H -1.930 -9.998 6.537", "Si 0.009 -2.141 18.213", "Si 0.013 -2.120 20.570", "Si -5.760 -1.007 21.354", "Si -5.756 -0.985 23.710", "Si -1.909 -9.870 24.497", "Si -3.832 0.154 26.853", "Si 0.023 -8.736 27.627", "Si 0.027 -8.713 29.979", "Si -5.764 -7.597 30.795", "Si 0.010 -8.810 18.215", "Si 0.014 -8.788 20.571", "Si -5.760 -7.674 21.357", "Si -5.755 -7.652 23.714", "Si -3.829 -6.539 24.502", "Si -3.825 -6.517 26.860", "Si -1.898 -5.403 27.647", "Si -1.893 -5.379 30.008", "Si 0.036 -4.265 30.799", "Si -3.840 -2.142 18.214", "Si -3.836 -2.121 20.570", "Si -1.911 -1.006 21.357", "Si -1.907 -0.984 23.715", "Si 0.020 0.128 24.496", "Si -7.675 0.149 26.852", "Si -3.832 -8.736 27.649", "Si -3.833 -8.713 30.010", "Si -1.893 -7.609 30.772", "Si -3.840 -8.810 18.213", "Si -3.836 -8.788 20.569", "Si -1.911 -7.674 21.354", "Si -1.908 -7.652 23.710", "Si 0.018 -6.537 24.493", "Si 0.021 -6.516 26.848", "Si -5.754 -5.405 27.635", "Si -5.753 -5.383 29.990", "Si -3.830 -4.265 30.762", "Si -5.764 -5.476 18.214", "Si -5.760 -5.454 20.571", "Si -3.835 -4.340 21.357", "Si -3.830 -4.319 23.715", "Si -1.904 -3.205 24.499", "Si -1.899 -3.184 26.856", "Si 0.026 -2.069 27.645", "Si 0.032 -2.048 30.004", "Si -5.736 -0.937 30.785", "Si -1.915 -5.475 18.213", "Si -1.911 -5.454 20.570", "Si 0.014 -4.340 21.354", "Si 0.019 -4.318 23.709", "Si -5.756 -3.204 24.497", "Si -5.751 -3.183 26.854", "Si -3.825 -2.067 27.631", "Si -3.818 -2.045 29.984", "Si -1.897 -0.925 30.770", "Si -5.775 -7.570 33.158", "Si -3.821 -6.467 33.867", "Si -3.795 -6.428 36.202", "Si -2.020 -5.236 37.234", "Si 0.044 -4.232 33.163", "Si -5.718 -3.135 33.979", "Si -5.674 -3.134 36.367", "Si -3.769 -1.992 37.253", "Si -1.891 -7.577 33.127", "Si -0.006 -6.443 33.967", "Si -0.082 -6.418 36.351", "Si -5.768 -5.416 37.033", "Si -3.827 -4.244 33.109", "Si -1.908 -3.129 33.883", "Si -1.900 -3.093 36.214", "Si 0.055 -2.037 37.072", "Si -5.736 -0.929 33.146", "Si -3.810 0.199 33.911", "Si -3.774 0.193 36.273", "Si 0.124 -8.703 37.009", "Si -1.882 -0.909 33.127", "Si -5.728 -9.804 33.909", "Si -5.646 -9.812 36.264", "Si -3.754 -8.610 37.065", "Ti -0.602 -0.471 39.478", "Co -2.671 -4.742 39.434", "Si -2.786 -2.112 39.562", "Si -4.917 -3.774 39.703", "Si -0.613 -3.097 39.149", "Si -5.879 -1.223 39.237", "Ti -2.632 -8.404 41.705", "Ti -6.637 -2.684 41.227", "Si -4.835 -10.081 41.792", "Si -1.343 -1.759 41.733", "Si -4.402 -0.991 41.207", "Si -0.213 -9.334 41.299", "Ti 1.195 -6.470 44.046", "Ti -2.874 -0.682 43.521", "Si -1.036 -8.112 44.095", "Si -3.340 -9.805 44.009", "Si 1.275 -9.030 43.488", "Si -4.112 -7.379 43.586", "Ti 0.463 -5.360 39.561", "Ti -1.812 -9.639 38.939", "Si -1.843 -6.923 39.630", "Si -4.205 -8.770 39.428", "Si 0.286 -7.952 39.240", "Si -4.763 -6.081 39.155", "Ti -3.517 -3.374 41.852", "Ti -5.667 -7.625 41.173", "Si -5.745 -5.063 41.869", "Si -0.387 -6.759 41.739", "Si -3.410 -5.941 41.381", "Si -1.159 -4.349 41.380", "Ti 0.216 -1.448 44.029", "Ti -1.886 -5.673 43.571", "Si -2.003 -3.098 44.112", "Si -4.293 -4.805 44.041", "Si 0.325 -4.022 43.533", "Si -5.098 -2.344 43.587", "Ti -2.737 -4.515 46.319", "Ti -4.872 -8.735 45.797", "Si -4.967 -6.167 46.373", "Si 0.436 -7.850 46.276", "Si -2.663 -7.088 45.759", "Si -0.340 -5.392 45.844", "Ti -6.669 -2.573 48.571", "Ti -1.095 -6.791 48.062", "Si -1.197 -4.219 48.617", "Si -3.480 -5.889 48.553", "Si -6.566 -5.144 48.044", "Si -4.272 -3.442 48.095", "Ti -2.898 -0.606 50.857", "Ti -5.016 -4.835 50.359", "Si -5.061 -2.265 50.896", "Si 0.280 -3.990 50.808", "Si -2.791 -3.185 50.308", "Si -0.480 -1.510 50.406", "Ti -4.902 -8.685 53.062", "Ti -1.255 -2.908 52.556", "Si -1.350 -0.335 53.104", "Si -3.643 -2.025 53.033", "Si -6.732 -1.256 52.513", "Si -2.514 -9.568 52.584", "Ti -1.780 -9.518 46.306", "Ti -5.832 -3.734 45.819", "Si -5.928 -1.158 46.358", "Si -0.512 -2.848 46.291", "Si -3.611 -2.086 45.768", "Si -1.312 -0.400 45.831", "Ti -5.710 -7.576 48.573", "Ti -2.056 -1.788 48.062", "Si -0.239 -9.220 48.611", "Si -4.446 -0.888 48.546", "Si -7.535 -0.142 48.031", "Si -3.316 -8.447 48.091", "Ti -1.936 -5.606 50.856", "Ti -4.053 -9.836 50.358", "Si -4.100 -7.270 50.896", "Si 1.240 -8.992 50.807", "Si -1.829 -8.187 50.311", "Si 0.482 -6.508 50.406", "Ti -5.864 -3.684 53.062", "Ti -0.293 -7.909 52.556", "Si -0.388 -5.336 53.104", "Si -2.681 -7.026 53.033", "Si -5.769 -6.257 52.513", "Si -3.476 -4.567 52.584"]}, "notes_on_the_results": {"warnings": ["At the interface r²SCAN puts Co 0.37 eV lower in place of Si, so the main values aren't those of its lowest site.", "Inside C54-TiSi₂, r²SCAN puts Co 0.89 eV lower as an interstitial, so the main value from there isn't counted from its lowest site."]}, "run_times": ["r²SCAN relaxation in our DFT code, 5 runs (210 to 211 atoms): 363 to 956 s each on 16 vCPUs (AMD EPYC).", "search of the dopant's sites with the learned potential PET-MAD (210 atoms): 661 s on 16 vCPUs (Intel Xeon).", "run in our DFT code that needed a larger machine, 20 runs (210 to 211 atoms): 430 to 1,419 s each on 16 vCPUs (AMD EPYC).", "r²SCAN relaxation in our DFT code, 20 runs (210 to 211 atoms): 335 to 889 s each on 32 vCPUs (AMD EPYC).", "r²SCAN single point in our DFT code, 18 runs (2 to 211 atoms): 3 to 601 s each on 16 vCPUs (AMD EPYC).", "run in our DFT code that needed a larger machine, 5 runs (210 to 211 atoms): 551 to 898 s each on 32 vCPUs (AMD EPYC).", "r²SCAN single point in our DFT code, 4 runs (210 to 211 atoms): 682 to 1,100 s each on 60 vCPUs (Intel Xeon).", "HSE06 single point in our DFT code, 6 runs (210 atoms): 202 to 362 s each on 32 vCPUs (AMD EPYC).", "run in our DFT code that needed a larger machine, 3 runs (210 atoms): 423 to 881 s each on 60 vCPUs (Intel Xeon).", "HSE06 single point in our DFT code, 2 runs (210 atoms): 676 to 1,908 s each on 60 vCPUs (Intel Xeon).", "HSE06 single point in our DFT code (2 atoms): 7 s on 16 vCPUs (AMD EPYC).", "HSE06 single point in our DFT code (6 atoms): 85 s on 16 vCPUs (AMD EPYC).", "r²SCAN band edges of a bulk crystal in our DFT code, 2 runs (2 atoms): 5 s each on 16 vCPUs (AMD EPYC).", "HSE06 band edges of a bulk crystal in our DFT code (2 atoms): 7 s on 16 vCPUs (AMD EPYC)."]}